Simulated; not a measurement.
{"reaction": "[Fe(H₂O)₆]²⁺ + C₆H₄N₃⁻ ⇌ [Fe(C₆H₄N₃)(H₂O)₅]⁺ + H₂O", "what": "Binding of C₆H₄N₃⁻, to give Fe(II) with 1 × benzotriazole, at a net charge of +1", "ligand": {"name": "benzotriazole", "as_a_neutral_molecule": "C₆H₅N₃", "SMILES_without_its_movable_protons,_and_with_its_donors_numbered": "c12ccccc1[n-:1][n:2][n:3]2"}, "about": "An equilibrium in water at 25 °C and infinite dilution, of the sort that decides what wet etches, cleans and polishes dissolve and keep in solution. A complex here has one central atom, and is given in its lowest form found, with whatever number of bound waters that has. Ions and ligands are crossed to fill series, so many of these species would really precipitate, polymerise or react further, or form too slowly to be seen, and none of that is considered.", "series": ["Binding of C₆H₄N₃⁻, to give M(II) with 1 × benzotriazole, at a net charge of +1", "Binding of L, with a charge of −1, to give Fe(II) with 1 × L, at a net charge of +1", "Binding of C₆H₄N₃⁻, to give Fe(II) with n × benzotriazole, at a net charge of +2 − n"], "method": {"solvent": "There are two models of the water, both inside a continuum. The fuller one gives each solute 12 explicit outer waters, beyond any that are bound to its centre. The other has no outer waters. The continuum has no hydrogen bonds, and hydrates small or highly charged ions too weakly, so without outer waters a reaction that neutralises charge is often too favourable by many powers of ten.", "structures": "The learned potential OrbMol-v2, with a cheap continuum and corrections from DFT, searched the number of bound waters, the donors, the protons' places, the shape and the conformation. The lowest forms were then relaxed in B3LYP-D4 by PySCF, in C-PCM water with SMD's radii, with def2-SVP on H to F, def2-TZVP on heavier atoms (less the main groups' f functions), and diffuse functions on N, chalcogens and halogens. They were ranked by their free energy in ωB97M-V, the main method, less 8 kJ/mol for each bound water, which is our estimate of its gain from outer waters. The lowest was given outer waters, as were any close second and any likely form with one or two more bound waters, which may last only among outer ones. The lowest of those was then taken, by that method and the potential's vibrations, or by DFT's own where those were in doubt. It's used in every method. The model with no outer waters uses the form from which that cluster was begun, which needn't be its own lowest. Except under its clusters, a species is described below as it is with no outer waters.", "outer_waters": "The learned potential searched about 250 arrangements of the outer waters on that form, and B3LYP-D4 relaxed the whole of the likeliest cluster in which the solute keeps its protons and ligands. Its vibrations are from one-sided differences of DFT's forces, less the potential's estimate of their anharmonic error. A solute X has the chemical potential of X(H₂O)₁₂, less that of (H₂O)₁₂ at a twelfth of the liquid's concentration. One minimum so stands for the liquid's many arrangements. Bound waters may come off as it relaxes, which leaves more than 12 outer ones, and those further ones are subtracted at water's own chemical potential. The solute's conformation isn't searched again among the waters, so it may keep an inner hydrogen bond that they would really open. A free ligand, or an ion with only water's ligands, usually has the mean of two or three independent searches. Any CCSD(T) value with outer waters is ωB97M-V's, plus what CCSD(T) changes in the reaction without them, in which each proton is for this counted as H₃O⁺ less H₂O. There is none if a species has another form among the waters.", "free_energies": "All methods share the terms for nuclear motion: a rigid rotor with B3LYP-D4's unscaled harmonic vibrations, from differences of its forces, with Grimme's free-rotor entropy for modes under about 100 cm⁻¹. Small imaginary wavenumbers, which waters' nearly free turns often give, count as real. The terms include the spin's multiplicity and the symmetry number, which for a complex and its clusters is that of its donors on the nearest ideal polyhedron, halved if it's chiral and its ligand isn't. A linear complex has the whole molecule's, if that is larger. Other forms, conformers and orbital degeneracy aren't counted. Solutes are at 1 mol/L, and water is the pure liquid.", "energies": "Final energies are single points by PySCF, in the def2-TZVPD basis with density fitting, in SMD's continuum of water at 25 °C, with SMD18's radii for Br and I and at least 2 Å for each metal. Elements past Kr have def2's scalar-relativistic core potentials, and there is no other relativity, no spin–orbit coupling and no counterpoise correction. The second continuum is C-PCM, with 1.2 times the van der Waals radii (1.32 Å for H, and at least 2.4 Å for metals) and no surface tensions. The values in a vacuum are on the same structures. There most ions with two or more negative charges don't bind their last electrons, which only the basis holds in. Open shells are unrestricted. Several fillings of the centre's open shell were tried where its levels lie close.", "water": "With outer waters, a water molecule's chemical potential is the step from (H₂O)₁₂ to (H₂O)₁₃, by the means of about 16 searches of each. Without them, it's that of one molecule in the continuum, at 55.34 mol/L.", "properties": "Charges, spins and Wiberg's bond orders are of ωB97M-V's orbitals in SMD, in intrinsic atomic orbitals that are built on the free atoms' Hartree–Fock orbitals. The frontier levels are that calculation's too, where the lowest empty one is often a diffuse state, and the dipole is about the centre of mass.", "tests": "Of 464 species that were searched again with twice the starts, 13 came out over 14 kJ/mol lower with outer waters, which is 2.5 powers of ten in a constant, and 13 as much higher. The largest fall was 25 kJ/mol. Of 925 searches of outer waters on ions that had several, 1 ended over 25 kJ/mol above their middle one, or the lower of two. Such a stray is left out, but wouldn't be noticed in a complex with a ligand, which nearly always has only one. In 189 reactions with no outer waters, ωB97M-V/def2-QZVPPD was 2.9 kJ/mol from the main method on average (4.2% of their free energies' mean size). In 189 reactions with no outer waters, ωB97M-V by Psi4 was 0.9 kJ/mol from the main method on average (1.3% of their free energies' mean size).", "runs": "The runs below include those on rival forms, whose warnings needn't apply to the forms that are used."}, "results": [{"model": "with 12 outer waters", "equation": "[Fe(H₂O)₆]²⁺ + C₆H₄N₃⁻ ⇌ [Fe(C₆H₄N₃)(H₂O)₅]⁺ + H₂O", "known_error": "Against 553 binding constants that were measured, or follow from measured constants, ωB97M-V's values with 12 outer waters were 2.5 powers of ten off on average (50% of their mean size), with a mean error of +1.8. The other methods' average misses were: PBE0-D3(BJ) 3.3, r²SCAN-D4 2.9, CCSD(T) 2.5 (on 131). Between like-charged cases that differ only in the ion or the ligand, the 2741 changes were off by 67% of their measured mean size, and 92% of the 1754 of a power of ten or more had the right sign. Within one oxidation state, the 2708 changes were off by 67% of their measured mean size, and 92% of the 1736 of a power of ten or more had the right sign. The check of ωB97M-V, whose marks were 2 powers of ten, 50% and 85%, was missed. For the 270 with a ligand that we class, like this one, as binding by one donor, the mean error was +0.3, with a standard deviation of 1.9. For the 137 with this case's charges, the mean error was +1.3, with a standard deviation of 2.0. For the 8 with this ion, the mean error was +4.6, with a standard deviation of 3.8. Too few have this ligand to give an error for those.", "scatter": "Independent searches of one solute's outer waters scatter by about 6 kJ/mol, which here is a standard deviation of about 1.3 in the value.", "log₁₀ K of binding": {"ωB97M-V": 4.0, "PBE0-D3(BJ)": 4.8, "r²SCAN-D4": 5.0}, "agreement": "The 3 methods agree in sign, and span 1.0, or 25% of ωB97M-V's value. They share the structures and the model of the water, whose errors aren't in that spread."}, {"model": "with no outer waters", "equation": "[Fe(H₂O)₆]²⁺ + C₆H₄N₃⁻ ⇌ [Fe(C₆H₄N₃)(H₂O)₅]⁺ + H₂O", "known_error": "Against 553 binding constants that were measured, or follow from measured constants, ωB97M-V's values with no outer waters were 9.3 powers of ten off on average (185% of their mean size), with a mean error of +9.3. The other methods' average misses were: PBE0-D3(BJ) 10.0, r²SCAN-D4 10.1, LC-ωPBE-D3(BJ) 10.4, CCSD(T) 9.1 (on 188). Between like-charged cases that differ only in the ion or the ligand, the 2741 changes were off by 121% of their measured mean size, and 93% of the 1754 of a power of ten or more had the right sign. Within one oxidation state, the 2708 changes were off by 120% of their measured mean size, and 93% of the 1736 of a power of ten or more had the right sign. The check of ωB97M-V, whose marks were 2 powers of ten, 50% and 85%, was missed. For the 270 with a ligand that we class, like this one, as binding by one donor, the mean error was +6.9, with a standard deviation of 5.1. For the 137 with this case's charges, the mean error was +7.7, with a standard deviation of 4.2. For the 8 with this ion, the mean error was +8.9, with a standard deviation of 8.7. Too few have this ligand to give an error for those.", "log₁₀ K of binding": {"ωB97M-V": 5.7, "PBE0-D3(BJ)": 7.3, "r²SCAN-D4": 7.7, "LC-ωPBE-D3(BJ)": 7.2}, "agreement": "The 4 methods agree in sign, and span 2.0, or 35% of ωB97M-V's value. They share the structures and the model of the water, whose errors aren't in that spread.", "in_another_continuum": {"ωB97M-V in C-PCM": 8.1}}], "free_energy's_parts_kJ_per_mol": {"ωB97M-V energy in a vacuum": -863.5, "ωB97M-V SMD solvation": 802.4, "B3LYP-D4 nuclear motion, with spin and symmetry": 28.8, "total with no outer waters": -32.3, "ωB97M-V change to the model with outer waters": 9.6, "total with 12 outer waters": -22.7}, "species": [{"species": "[Fe(H₂O)₆]²⁺", "spin": "quintet", "spins_tried": ["quintet"], "ωB97M-V_⟨S²⟩": 6.005, "coordination_number": 6, "shape": "octahedral", "bonds_to_the_centre": [{"donor": "H₂O", "B3LYP-D4_lengths_Å": [2.141, 2.148, 2.154, 2.154, 2.155, 2.157], "ωB97M-V_bond_orders": [0.17, 0.17, 0.16, 0.16, 0.16, 0.16]}], "ωB97M-V_charges_e": {"Fe": 1.45, "H₂O, on average": 0.09}, "ωB97M-V_spin_on_the_centre": 3.8, "most_positive_proton": {"on": "O", "ωB97M-V_charge_e": 0.437, "B3LYP-D4_bond_length_Å": 0.971}, "ωB97M-V_levels_eV": {"highest filled": -8.986, "lowest empty": 0.289}, "ωB97M-V_dipole_D": 6.34, "ωB97M-V_SMD_solvation_energy_kJ_per_mol": -913.9, "B3LYP-D4_zero_point_energy_kJ_per_mol": 380.4, "symmetry_number": 24, "searched": {"relaxations by the learned potential": 264, "constitutions ranked by DFT": 10, "forms that DFT began to relax": 6}, "other_forms": [{"form": "[Fe(H₂O)₅]²⁺", "spin": "quintet", "shape": "trigonal bipyramidal", "donors": {"H₂O": 5}, "free_energy_above_it_with_no_outer_waters_kJ_per_mol": {"ωB97M-V": 20.1, "PBE0-D3(BJ)": 16.0, "r²SCAN-D4": 21.0, "LC-ωPBE-D3(BJ)": 14.2}}], "its_clusters_with_outer_waters": [{"hydrogen_bonds_given_to_the_outer_waters": 12, "hydrogen_bonds_taken_from_them": 2, "ωB97M-V_charge_on_them_e": 0.67, "B3LYP-D4_bonds_to_the_centre_Å": {"H₂O": [2.131, 2.146, 2.166, 2.175, 2.197, 2.209]}, "ωB97M-V_chemical_potential_less_that_with_no_outer_waters_kJ_per_mol": -25.3}, {"hydrogen_bonds_given_to_the_outer_waters": 11, "hydrogen_bonds_taken_from_them": 3, "ωB97M-V_charge_on_them_e": 0.6, "B3LYP-D4_bonds_to_the_centre_Å": {"H₂O": [2.154, 2.155, 2.157, 2.172, 2.178, 2.193]}, "ωB97M-V_chemical_potential_less_that_with_no_outer_waters_kJ_per_mol": -16.6}, {"hydrogen_bonds_given_to_the_outer_waters": 12, "hydrogen_bonds_taken_from_them": 3, "ωB97M-V_charge_on_them_e": 0.61, "B3LYP-D4_bonds_to_the_centre_Å": {"H₂O": [2.089, 2.152, 2.157, 2.18, 2.237, 2.241]}, "ωB97M-V_chemical_potential_less_that_with_no_outer_waters_kJ_per_mol": -15.1}]}, {"species": "C₆H₄N₃⁻", "spin": "singlet", "ωB97M-V_most_negative_donor's_charge_e": -0.39, "ωB97M-V_levels_eV": {"highest filled": -8.042, "lowest empty": 1.337}, "ωB97M-V_dipole_D": 9.48, "ωB97M-V_SMD_solvation_energy_kJ_per_mol": -246.2, "B3LYP-D4_zero_point_energy_kJ_per_mol": 244.1, "symmetry_number": 2, "searched": {"relaxations by the learned potential": 176, "constitutions ranked by DFT": 1, "forms that DFT began to relax": 2}, "its_clusters_with_outer_waters": [{"hydrogen_bonds_given_to_the_outer_waters": 0, "hydrogen_bonds_taken_from_them": 5, "ωB97M-V_charge_on_them_e": -0.36, "ωB97M-V_chemical_potential_less_that_with_no_outer_waters_kJ_per_mol": -1.6}, {"hydrogen_bonds_given_to_the_outer_waters": 0, "hydrogen_bonds_taken_from_them": 5, "ωB97M-V_charge_on_them_e": -0.35, "ωB97M-V_chemical_potential_less_that_with_no_outer_waters_kJ_per_mol": -9.4}, {"hydrogen_bonds_given_to_the_outer_waters": 0, "hydrogen_bonds_taken_from_them": 4, "ωB97M-V_charge_on_them_e": -0.36, "ωB97M-V_chemical_potential_less_that_with_no_outer_waters_kJ_per_mol": -2.5}]}, {"species": "[Fe(C₆H₄N₃)(H₂O)₅]⁺", "spin": "quintet", "spins_tried": ["quintet"], "ωB97M-V_⟨S²⟩": 6.007, "coordination_number": 6, "shape": "octahedral", "opposite_each_other": ["H₂O and H₂O", "H₂O and H₂O", "H₂O and ring N (like atom 2) of C₆H₄N₃"], "bonds_to_the_centre": [{"donor": "ring N (like atom 2) of C₆H₄N₃", "B3LYP-D4_lengths_Å": [2.137], "ωB97M-V_bond_orders": [0.21]}, {"donor": "H₂O", "B3LYP-D4_lengths_Å": [2.127, 2.172, 2.176, 2.179, 2.184], "ωB97M-V_bond_orders": [0.17, 0.17, 0.15, 0.16, 0.15]}], "ωB97M-V_charges_e": {"Fe": 1.43, "C₆H₄N₃": -0.74, "H₂O, on average": 0.06}, "ωB97M-V_spin_on_the_centre": 3.79, "most_positive_proton": {"on": "O", "ωB97M-V_charge_e": 0.437, "B3LYP-D4_bond_length_Å": 0.971}, "ωB97M-V_levels_eV": {"highest filled": -8.475, "lowest empty": 0.491}, "ωB97M-V_dipole_D": 15.77, "ωB97M-V_SMD_solvation_energy_kJ_per_mol": -326.9, "B3LYP-D4_zero_point_energy_kJ_per_mol": 571.8, "symmetry_number": 4, "searched": {"relaxations by the learned potential": 660, "constitutions ranked by DFT": 66, "forms that DFT began to relax": 14}, "other_forms": [{"form": "[Fe(C₆H₄N₃)(H₂O)₄]⁺", "spin": "quintet", "shape": "trigonal bipyramidal", "donors": {"ring N (like atom 1) of C₆H₄N₃": 1, "H₂O": 4}, "free_energy_above_it_with_no_outer_waters_kJ_per_mol": {"ωB97M-V": 6.1, "PBE0-D3(BJ)": 4.4, "r²SCAN-D4": 12.5, "LC-ωPBE-D3(BJ)": 1.5}}, {"form": "[Fe(C₆H₅N₃)(OH)(H₂O)₄]⁺", "spin": "quintet", "shape": "octahedral", "donors": {"ring N (like atom 1) of C₆H₅N₃": 1, "OH": 1, "H₂O": 4}, "the_ligands'_movable_protons_are_on": {"ring N (like atom 1)": 1}, "free_energy_above_it_with_no_outer_waters_kJ_per_mol": {"ωB97M-V": 16.2, "PBE0-D3(BJ)": 19.3, "r²SCAN-D4": 14.4, "LC-ωPBE-D3(BJ)": 14.2}}], "B3LYP-D4_harmonic_wavenumbers_cm⁻¹": "30 45 59 82 91 102 105 115 122 127 136 150 164 176 181 206 233 256 262 269 289 296 302 335 345 353 356 359 448 454 494 517 529 536 548 566 589 642 716 772 794 806 850 861 881 921 980 1007 1018 1045 1127 1143 1242 1255 1279 1323 1343 1427 1474 1523 1577 1581 1583 1584 1586 1616 1668 3180 3189 3199 3203 3311 3321 3754 3755 3756 3795 3796 3830 3831 3832", "B3LYP-D4_atoms_Å": "Fe 0.000 0.000 0.000; C -1.645 -2.343 -3.098; C -2.113 -3.496 -3.765; C -2.614 -3.323 -5.045; C -2.656 -2.042 -5.668; C -2.200 -0.902 -5.025; C -1.688 -1.064 -3.719; N -1.171 -0.170 -2.829; N -0.847 -0.874 -1.756; N -1.105 -2.168 -1.859; H -2.081 -4.478 -3.289; H -2.987 -4.188 -5.599; H -3.062 -1.963 -6.680; H -2.233 0.079 -5.503; O -1.950 0.303 0.935; O 0.838 0.826 1.772; O -0.036 -2.080 0.650; O -0.258 1.800 -1.187; O 2.045 -0.268 -0.694; H -2.137 1.187 1.291; H -2.719 0.078 0.387; H 0.305 0.865 2.583; H 1.730 0.562 2.051; H -0.466 -2.503 -0.138; H -0.612 -2.276 1.405; H -0.607 1.423 -2.037; H 0.554 2.280 -1.418; H 2.153 -0.520 -1.625; H 2.677 0.454 -0.547", "its_clusters_with_outer_waters": [{"hydrogen_bonds_given_to_the_outer_waters": 9, "hydrogen_bonds_taken_from_them": 6, "ωB97M-V_charge_on_them_e": 0.24, "B3LYP-D4_bonds_to_the_centre_Å": {"ring N (like atom 2) of C₆H₄N₃": [2.181], "H₂O": [2.147, 2.151, 2.177, 2.181, 2.221]}, "ωB97M-V_chemical_potential_less_that_with_no_outer_waters_kJ_per_mol": -23.0}], "the_first_cluster's_B3LYP-D4_atoms_Å": "Fe 0.000 0.000 0.000; C -2.279 -2.030 -2.972; C -3.324 -2.824 -3.494; C -3.393 -2.941 -4.872; C -2.456 -2.293 -5.729; C -1.427 -1.513 -5.230; C -1.347 -1.385 -3.825; N -0.480 -0.709 -3.024; N -0.864 -0.928 -1.775; N -1.932 -1.712 -1.696; H -4.042 -3.319 -2.837; H -4.185 -3.544 -5.322; H -2.558 -2.422 -6.810; H -0.708 -1.018 -5.886; O -2.082 0.411 0.657; O 0.709 0.552 1.987; O 0.107 -2.038 0.758; O -0.130 1.989 -0.797; O 2.038 -0.172 -0.666; H -2.232 1.030 1.410; H -2.628 -0.393 0.815; H 0.084 0.341 2.722; H 1.598 0.250 2.295; H -0.194 -2.675 0.091; H -0.487 -2.181 1.550; H -0.998 2.104 -1.252; H 0.581 2.307 -1.420; H 2.172 -0.057 -1.635; H 2.691 0.421 -0.219; O 2.377 -2.868 2.198; H 1.819 -3.247 2.917; H 1.706 -2.590 1.538; O 1.990 0.279 -3.365; H 2.469 -0.189 -4.064; H 1.048 -0.087 -3.350; O -1.196 0.113 3.926; H -0.976 0.212 4.865; H -1.702 0.920 3.670; O -2.267 2.263 2.667; H -1.489 2.798 2.359; H -3.009 2.876 2.776; O 0.491 -3.781 4.044; H -0.308 -3.408 3.614; H 0.349 -4.739 4.052; O -1.583 -2.358 2.800; H -1.563 -1.473 3.234; H -2.340 -2.340 2.172; O -3.274 -2.056 0.647; H -4.222 -2.134 0.465; H -2.812 -2.031 -0.248; O -2.749 1.861 -1.612; H -2.711 1.259 -0.834; H -2.829 1.272 -2.378; O 0.079 3.261 1.697; H 0.490 2.418 1.985; H -0.062 3.074 0.744; O 1.836 2.807 -2.428; H 1.543 3.448 -3.093; H 1.975 1.960 -2.920; O 3.149 -0.366 2.803; H 3.362 -0.269 3.743; H 2.951 -1.332 2.654; O 3.834 1.321 0.736; H 3.704 0.777 1.547; H 3.476 2.194 0.960"}], "run_times": ["a search by a learned potential (OrbMol-v2, with a cheap continuum), with single points by B3LYP-D4 in C-PCM water in PySCF, 3 runs (3 to 22 atoms): 18 to 228 s each on 8 vCPUs (AMD EPYC).", "relaxation of the likeliest forms by B3LYP-D4 in C-PCM water, in PySCF, 2 runs (19 to 22 atoms): 346 to 1,075 s each on 8 vCPUs (AMD EPYC).", "a search by a learned potential (OrbMol-v2, with a cheap continuum), with single points and forces by B3LYP-D4 in C-PCM water in PySCF (22 atoms): 222 s on 8 vCPUs (AMD EPYC).", "relaxation of the likeliest forms by B3LYP-D4 in C-PCM water, in PySCF, 2 runs (3 to 13 atoms): 17 to 59 s each on 4 vCPUs (AMD EPYC).", "vibrations by B3LYP-D4 in C-PCM water, in PySCF, 2 runs (3 to 13 atoms): 5 to 371 s each on 4 vCPUs (AMD EPYC).", "def2-TZVPD single points in PySCF, in four functionals in SMD water, and in ωB97M-V also in C-PCM and a vacuum, 7 runs (3 to 19 atoms): 11 to 610 s each on 4 vCPUs (AMD EPYC).", "vibrations by B3LYP-D4 in C-PCM water, in PySCF, 4 runs (16 to 26 atoms): 232 to 1,678 s each on 16 vCPUs (AMD EPYC).", "a search of outer waters by a learned potential (OrbMol-v2, with a cheap continuum), 7 runs (49 to 65 atoms): 600 to 1,783 s each on 32 vCPUs (AMD EPYC, Intel Xeon).", "relaxation with outer waters by B3LYP-D4 in C-PCM water, in PySCF, 6 runs (49 to 55 atoms): 421 to 2,263 s each on 16 vCPUs (AMD EPYC, Intel Xeon).", "vibrations with outer waters by B3LYP-D4 in C-PCM water, in PySCF, 21 runs (49 to 65 atoms): 1,008 to 4,180 s each on 32 vCPUs (AMD EPYC, Intel Xeon).", "def2-TZVPD single points in PySCF, in three functionals in SMD water, 6 runs (49 to 55 atoms): 663 to 1,349 s each on 16 vCPUs (AMD EPYC, Intel Xeon).", "a search by a learned potential (OrbMol-v2, with a cheap continuum), with single points by B3LYP-D4 in C-PCM water in PySCF (32 atoms): 815 s on 16 vCPUs (AMD EPYC).", "relaxation of the likeliest forms by B3LYP-D4 in C-PCM water, in PySCF, 3 runs (29 to 32 atoms): 1,524 to 3,721 s each on 16 vCPUs (AMD EPYC).", "a search by a learned potential (OrbMol-v2, with a cheap continuum), with single points and forces by B3LYP-D4 in C-PCM water in PySCF, 2 runs (32 atoms): 1,206 to 1,232 s each on 16 vCPUs (AMD EPYC, Intel Xeon).", "def2-TZVPD single points in PySCF, in four functionals in SMD water, and in ωB97M-V also in C-PCM and a vacuum, 6 runs (26 to 29 atoms): 778 to 1,318 s each on 8 vCPUs (AMD EPYC).", "vibrations by B3LYP-D4 in C-PCM water, in PySCF, 2 runs (29 atoms): 1,056 to 1,221 s each on 32 vCPUs (AMD EPYC).", "relaxation with outer waters by B3LYP-D4 in C-PCM water, in PySCF (65 atoms): 2,631 s on 32 vCPUs (AMD EPYC).", "def2-TZVPD single points in PySCF, in three functionals in SMD water (65 atoms): 2,166 s on 32 vCPUs (AMD EPYC)."]}